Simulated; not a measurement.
{"formula": "NbNiIn", "space_group": "F-43m", "property": "lattice thermal conductivity", "of": {"temperature_K": 600}, "method": {"name": "the phonons' Boltzmann equation with three-phonon, four-phonon and isotope scattering, and wave-like tunnelling between branches, on forces from r²SCAN", "program": "The DFT code, phono3py 4.13 and FourPhonon 1.3, with our own scripts for the force constants", "known_error": "In our test of r²SCAN near 300 K on 44 crystals that are bonded in three dimensions, it lay typically 13% above single crystals' measured values and 50% above polycrystals', and one in ten was off by a factor of 2."}, "notes": ["The crystal is taken as perfectly ordered, and any mixing of its elements on one kind of site, as in a solid solution, would usually lower the conductivity, and greatly if their masses differ widely.", "The conductivity is a mean over directions, for the perfect lattice as it is at 0 K, whether or not that survives to this temperature.", "The strongest bonds set the cubic forces' share, which says little of a loosely held atom.", "The carriers' medians are weighted by the heat that each mode carries, and that of the free path needn't be the product of the other two. These medians follow whichever modes still carry the heat, so more scattering can raise them.", "Branches are counted from the lowest at each wavevector.", "The phonons' mesh has 4,913 wavevectors, and a listed mode's share of the heat is that of all its equivalent wavevectors together. The modes nearest Γ also stand for the longer waves that the mesh misses, so their shares, and those of the lowest frequencies, depend on the mesh.", "Tunnelling between branches is in the conductivity, and is left out of the shares of the heat and of the medians.", "The grains' walls are taken to scatter every phonon.", "Wavevectors q are in the reciprocal axes of the conventional cell.", "The remaining notes are on the crystal's structure and ground state.", "In an intermetallic compound, boride, carbide or silicide of a transition metal, the gap in r²SCAN can be too wide as well as too narrow."], "caution": "Some of these results are doubtful; see the notes after them.", "values": {"conductivity_W_per_m_K": 7.4, "isotopically_pure_conductivity_W_per_m_K": 7.4, "conductivity_in_100_nm_grains_W_per_m_K": 5.2, "frequency_below_which_heat_is_carried_in_100_nm_grains_cm-1": {"50%": 94, "90%": 179}, "percent_of_heat_by_the_lowest_three_branches_in_100_nm_grains": 84, "lattice_thermal_diffusivity_mm2_per_s": 3.2, "isochoric_heat_capacity_MJ_per_m3_K": 2.31, "heat_carriers": {"median_free_path_nm": 26, "median_speed_km_per_s": 2.9, "median_lifetime_ps": 6.5, "percent_of_heat_capacity_that_carries_half_the_heat": 1.9}, "frequency_below_which_heat_is_carried_cm-1": {"50%": 79, "90%": 173}, "percent_of_heat_by_frequency_cm-1": {"0 to 20": 5, "20 to 40": 20, "40 to 60": 11, "60 to 80": 15, "80 to 100": 14, "100 to 120": 15, "120 to 140": 7, "140 to 160": 1, "160 to 180": 5, "180 to 200": 4, "over 200": 3}, "percent_of_heat_by_branch": {"1": 23, "2": 27, "3": 38, "4": 6, "5": 2, "6": 2, "7 to 9": 1}, "modes_that_carry_the_most_heat": [{"branch": 3, "at": "q = (1/17, 1/17, 1/17)", "equivalent_wavevectors": 8, "frequency_cm-1": 31, "speed_km_per_s": 5.3, "lifetime_ps": 88, "percent_of_heat": 8.0}, {"branch": 3, "at": "q = (2/17, 0, 0)", "equivalent_wavevectors": 6, "frequency_cm-1": 38, "speed_km_per_s": 5.7, "lifetime_ps": 42, "percent_of_heat": 3.0}, {"branch": 3, "at": "q = (3/17, 1/17, 1/17)", "equivalent_wavevectors": 24, "frequency_cm-1": 61, "speed_km_per_s": 5.3, "lifetime_ps": 14, "percent_of_heat": 2.8}, {"branch": 2, "at": "q = (3/17, 1/17, 1/17)", "equivalent_wavevectors": 24, "frequency_cm-1": 32, "speed_km_per_s": 3.0, "lifetime_ps": 32, "percent_of_heat": 2.0}, {"branch": 1, "at": "q = (3/17, 1/17, 1/17)", "equivalent_wavevectors": 24, "frequency_cm-1": 31, "speed_km_per_s": 2.8, "lifetime_ps": 35, "percent_of_heat": 1.9}, {"branch": 3, "at": "q = (2/17, 2/17, 0)", "equivalent_wavevectors": 12, "frequency_cm-1": 51, "speed_km_per_s": 5.2, "lifetime_ps": 18, "percent_of_heat": 1.9}, {"branch": 2, "at": "q = (1/17, 1/17, 1/17)", "equivalent_wavevectors": 8, "frequency_cm-1": 18, "speed_km_per_s": 3.1, "lifetime_ps": 54, "percent_of_heat": 1.6}, {"branch": 1, "at": "q = (1/17, 1/17, 1/17)", "equivalent_wavevectors": 8, "frequency_cm-1": 18, "speed_km_per_s": 3.1, "lifetime_ps": 54, "percent_of_heat": 1.6}], "heat_capacity_weighted_anharmonic_linewidth_percent_of_frequency": 1.7, "cubic_forces_at_classical_thermal_displacements_percent_of_harmonic": 19, "four_phonon_percent_of_heat_carrying_phonons_scattering": 7, "tunnelling_percent_of_conductivity": 2}, "structure": {"cell": {"a": 5.959}, "sites": [["Nb", "4a", 0, 0, 0], ["Ni", "4c", 0.25, 0.25, 0.25], ["In", "4b", 0.5, 0.5, 0.5]], "relaxed_in": "r²SCAN", "starting_structure": "a calculated one from the Alexandria database"}, "ground_state": {"method": "r²SCAN", "program": "dft", "energy_above_hull_meV_per_atom": 52, "magnetic_order": "none"}, "notes_on_the_results": {"notes": ["The force constants were fitted to the forces in 78 randomly displaced supercells, without the long-range forces of Born charges, which couldn't be calculated.", "The conductivity would be 8% higher without four-phonon scattering, and 2% lower in the relaxation-time approximation.", "Our own correction for the longest sound waves, which phono3py's mesh samples poorly, gives 8% of the conductivity.", "By the fitted force constants, the lowest optical mode at Γ is 199 cm⁻¹, with 50% of its kinetic energy on Nb and 49% on In; and the lowest mode of the waves that double the cell, at X, is 99 cm⁻¹, moving the atoms mostly across the wavevector, with 65% of its kinetic energy on In, 23% on Nb and 12% on Ni. A mode can be low because its atoms are heavy, so these shares needn't show which atom is held most loosely.", "A separate calculation of its harmonic spectrum, by frozen waves, found no imaginary mode at its own wavevectors."]}, "run_times": {"this_property": ["Drawing of randomly displaced supercells: 1 s on 4 vCPUs (AMD EPYC).", "r²SCAN single point, 80 runs: from 8 s (18 atoms, 4×4×4 k-mesh) to 45 s (30 atoms, 80 k-points) on 16 vCPUs, summing to 25 min.", "r²SCAN single point, 2 runs (18 atoms, 48 k-points): 55 to 56 s each on 4 vCPUs (Intel Xeon).", "phono3py and FourPhonon, phonon Boltzmann transport with three-phonon scattering and randomly sampled four-phonon processes, after a fit of force constants to given forces (3 atoms, 4,913 three-phonon q-points): 92 s on 16 vCPUs (AMD EPYC).", "Together these used 7.2 vCPU-hours."]}}